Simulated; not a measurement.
{"formula": "Sr2P2Se6", "space_group": "P2_1/c", "property": "dielectric response", "method": {"name": "r²SCAN perturbation theory for the field, and r²SCAN+rVV10 finite displacements for the vibrations, at 0 K", "program": "dft", "known_error": "In our tests against measurements, in r²SCAN, electronic permittivities of main-group and closed-shell compounds were typically 4% too high (65 crystals), and static ones under 20 were 4% off (85, mostly measured at room temperature)."}, "notes": ["The indices and the reflectance, at normal incidence, hold well below the gap and above the vibrations, and the polarisability is by Clausius and Mossotti's relation. A single permittivity is a mean over directions, and the single index and the reflectance follow from the mean electronic permittivity. The principal indices are listed lowest first, and the birefringence is their spread.", "Tensors have x along a and y in the plane of a and b, and a Born tensor is that of the atom at its site's listed position, with a row for each direction of the field. An element's sites are numbered in the structure's order.", "The listed frequencies are harmonic, at Γ and transverse, with each degenerate set given once. Stability away from Γ wasn't calculated.", "The remaining notes are on the crystal's structure and ground state.", "The gap in r²SCAN+rVV10 is typically 20 to 30% too narrow, by our tests."], "structure": {"cell": {"a": 6.984, "b": 7.794, "c": 11.883, "beta": 124.42}, "sites": [["Sr", "4e", 0.213, 0.1084, 0.2511], ["P", "4e", 0.1227, 0.6064, 0.0636], ["Se", "4e", 0.109, 0.1965, 0.9461], ["Se", "4e", 0.28, 0.6996, 0.959], ["Se", "4e", 0.3676, 0.0018, 0.7655]], "relaxed_in": "r²SCAN+rVV10", "starting_structure": "a measured one from the Crystallography Open Database"}, "values": {"static_permittivity": 9.24, "electronic_permittivity": 5.77, "ionic_permittivity": 3.47, "refractive_index": 2.4, "principal_refractive_indices": [2.378, 2.396, 2.434], "birefringence": 0.055, "reflectance_below_the_gap": 0.17, "electronic_polarisability_Å3_per_formula_unit": 39.1, "static_permittivity_tensor": [[9.74, 0, -0.2], [0, 8.53, 0], [-0.2, 0, 9.46]], "electronic_permittivity_tensor": [[5.76, 0, -0.06], [0, 5.66, 0], [-0.06, 0, 5.9]], "born_charges_e": [{"site": "Sr", "mean": 2.51, "tensor": [[2.56, 0.02, -0.12], [0.25, 2.46, -0.17], [0.05, -0.49, 2.52]]}, {"site": "P", "mean": 1.77, "tensor": [[1.94, -0.31, -0.3], [-0.3, 1.61, -0.39], [-0.04, -0.33, 1.76]]}, {"site": "Se1", "mean": -1.42, "tensor": [[-1.41, 0.46, 0.28], [0.37, -1.75, -0.12], [0.13, -0.07, -1.12]]}, {"site": "Se2", "mean": -1.41, "tensor": [[-1.7, 0.03, 0.17], [-0.08, -1.14, -0.07], [0.02, -0.29, -1.41]]}, {"site": "Se3", "mean": -1.45, "tensor": [[-1.39, 0.06, -0.02], [0.13, -1.18, -0.08], [-0.17, -0.33, -1.76]]}], "infrared_active_frequencies_cm-1": [59, 60, 67, 76, 86, 90, 94, 101, 101, 108, 108, 118, 119, 120, 123, 139, 145, 149, 156, 185, 188, 299, 302, 448, 453, 465, 472], "permittivity_that_each_adds": [0.0, 0.36, 0.02, 0.06, 0.02, 0.0, 0.01, 0.01, 0.79, 0.52, 0.39, 0.03, 0.02, 0.08, 0.3, 0.06, 0.23, 0.02, 0.07, 0.03, 0.09, 0.05, 0.06, 0.12, 0.01, 0.04, 0.06], "other_optical_frequencies_cm-1": [56, 58, 66, 72, 76, 82, 86, 95, 97, 104, 111, 117, 125, 128, 131, 133, 140, 141, 158, 158, 168, 169, 222, 223, 455, 458, 470, 473, 476, 485], "highest_polar_longitudinal_frequency_cm-1": 479}, "ground_state": {"method": "r²SCAN+rVV10", "program": "dft", "energy_above_hull_meV_per_atom": 0, "magnetic_order": "none"}, "notes_on_the_results": {"notes": ["Of the 3.47 that the ions add to the mean permittivity, 0.79 comes from the vibration at 101 cm⁻¹ (kinetic energy 62% Sr and 31% Se), 0.52 from that at 108 cm⁻¹ (66% Sr and 30% Se) and 0.39 from that at 108 cm⁻¹ (59% Se and 38% Sr). The lowest vibration that adds 0.1 or more is at 60 cm⁻¹ (70% Se, 19% Sr and 11% P), and adds 0.36. The polar vibrations' mean frequency, weighted by what each adds and taken over inverse squares, is 103 cm⁻¹.", "The lowest optical vibration's kinetic energy is 72% Se and 25% Sr, and the highest one's 88% P and 12% Se.", "The structure's symmetry forbids piezoelectricity."]}, "run_times": {"this_property": ["r²SCAN+rVV10 finite-difference Γ-point phonons with their ground state (20 atoms, 36 k-points): 5.6 min on 16 vCPUs (AMD EPYC).", "r²SCAN DFPT permittivity and Born charges with their ground state (20 atoms, 36 k-points, further k-points of its own for the field's response): 45 s on 16 vCPUs (AMD EPYC).", "Together these used 1.7 vCPU-hours."]}}